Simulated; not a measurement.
{"formula": "Al4SiC4", "space_group": "P6_3mc", "property": "point defect", "of": {"defect": "C vacancy", "site": ["C", "2b", "1/3", "2/3", 0.9836]}, "method": {"name": "r²SCAN supercell at one k-point, searched from several starting structures in PBEsol, corrected for its size, and set against HSE06's band edges", "program": "VASP 6.6.1, with our DFT code for the band edges and the permittivity, and pydefect 0.10.1 for the correction", "known_error": "Seven anion vacancies' levels were 0.6 eV from measured ones on average; formation energies were 0.5 eV off for Schottky and Frenkel pairs, nearly all in halides, and a like calculation of neutral oxygen vacancies was 0.8 eV off."}, "notes": ["Aligned by the mean electrostatic potential, HSE06's valence-band top lies 0.50 eV below r²SCAN's, and its conduction-band bottom 0.03 eV below r²SCAN's, whose gap is 1.47 eV with the supercell's settings. Unless it is said below, a deep level stays put while those edges move, so its depth changes by that edge's shift.", "The remaining notes are on the crystal's structure and ground state.", "The gap in r²SCAN is typically 20 to 30% too narrow, by our tests."], "caution": "Some of these results are doubtful; see the notes after them.", "values": {"host_band_gap_eV": 1.94, "stable_charges": [2, 1, 0], "further_charges_may_be_stable": true, "transition_levels": [{"charges": "+2/+1", "above_valence_band_eV": 1.5, "below_conduction_band_eV": 0.44}, {"charges": "+1/0", "above_valence_band_eV": 1.74, "below_conduction_band_eV": 0.19}], "formation_energy_with_fermi_level_at_valence_band_top_eV": {"+2": -0.87, "+1": 0.63, "0": 2.37}, "formation_energy_with_fermi_level_in_mid_gap_eV": 1.07, "growth_for_these_energies": {"favours_the_defect": "most", "chemical_potentials_from_elements_at_0_K_eV": {"C": -0.51}, "in_equilibrium_with": ["the phases into which the crystal would decompose, in its place", "elemental Al", "solid Al₄C₃ from the Materials Project"]}, "opposite_growth": {"chemical_potentials_from_elements_at_0_K_eV": {"C": 0.0}, "in_equilibrium_with": ["the phases into which the crystal would decompose, in its place", "elemental C"], "adds_to_formation_energy_eV": 0.51}, "unpaired_electrons": {"+2": 0, "+1": 1, "0": 0}, "capture_of_a_carrier": {"charge_before": 1, "captures": "hole", "zero_phonon_line_eV": 1.5, "relaxation_energy_eV": 0.42, "mean_phonon_energy_meV": 66, "huang_rhys_factor": 6.4, "classical_barrier_to_nonradiative_capture_eV": 0.68, "emission_peak_if_radiative_eV": 1.07, "emission_width_at_300_K_eV": 0.43}}, "structure": {"cell": {"a": 3.276, "c": 21.689}, "sites": [["Al", "2a", 0, 0, 0], ["Al", "2b", "1/3", "2/3", 0.0849], ["Al", "2b", "1/3", "2/3", 0.3035], ["Al", "2b", "1/3", "2/3", 0.8956], ["Si", "2a", 0, 0, 0.1858], ["C", "2a", 0, 0, 0.1], ["C", "2a", 0, 0, 0.3488], ["C", "2b", "1/3", "2/3", 0.2132], ["C", "2b", "1/3", "2/3", 0.9836]], "relaxed_in": "r²SCAN", "starting_structure": "a measured one from the Crystallography Open Database"}, "ground_state": {"method": "r²SCAN", "program": "our DFT code", "energy_above_hull_meV_per_atom": 51, "magnetic_order": "none"}, "notes_on_the_results": {"notes": ["Charges from +4 to 0 were calculated, in a supercell of 126 atoms whose images lie 8.7 Å apart. There, at one mean-value k-point, away from Γ, VASP relaxed twelve defect structures with PBEsol, and then, with r²SCAN, the best at each charge that the defect held. A relaxation stops, often at its first step in the second functional, once it is predicted to gain under 4 meV more in the first or 8 meV in the second, and that gain is counted. One that runs out of steps may have up to 50 meV left. The size correction (after Kumagai and Oba) uses a static permittivity of 13.6 to 16.2 by axis. Of three sites it is on the one that is lowest at a charge of +4, by 0.09 and 1.31 eV in PBEsol. Its other charges were started only there, and on another site its levels may differ. Of the four sites that C has, only three were calculated.", "At a charge of +2, its 5 nearest Al (at first 1.91 to 2.20 Å away) move by up to 0.5 Å outwards. At a charge of +1, with one unpaired electron, its 5 nearest Al (at first 1.91 to 2.20 Å away) move by up to 0.4 Å outwards and 0.1 Å inwards. At a charge of 0, its 5 nearest Al (at first 1.91 to 2.20 Å away) move by up to 0.3 Å outwards and 0.2 Å inwards.", "These energies put the crystal 51 meV per atom above its competing phases of other formulas, so it is taken as level with them, which narrows the chemical potentials' range or fixes them.", "At a charge of +1 the defect can capture a hole from the valence-band top, which frees 1.50 eV. The atoms then move, by 1.3 amu^½ Å in mass-weighted distance, and give 0.42 eV to phonons, so the emission peaks at 1.07 eV. Of that relaxation, 0.06 eV is the correction for the cell's size, mostly for the ions' polarisation beyond it. The motion and its forces are only those within the cell. By the forces that set off that motion, the phonons' mean energy is 66 meV, and so the Huang–Rhys factor is 6.4. That makes the band 0.39 eV wide at half its height in the cold, and 0.43 eV at 300 K. The two states' parabolas cross 0.68 eV up, which is the classical barrier to capture without light. Any error in HSE06's gap passes into these energies. Stiff modes rule the phonons' mean energy, so the Huang–Rhys factor is a lower bound. In our tests in GaN, this method's emission peaks were 0.15 to 0.9 eV too low.", "No run was made at a negative charge, since the search stops where PBEsol shows no level of the defect's own for more electrons, so such a state isn't ruled out. Not every starting structure settled in the search for a distortion that traps an electron at a charge of +2, so a lower state at a charge of +1 may have been missed.", "A separate search, for the crystal's doping limits, found this defect lower, with a formation energy at the valence-band top of 5.60 eV at a charge of −2, though perhaps on another site. So a stable charge or a level may be missing or wrong here.", "With the Fermi level less than 0.43 eV above the valence-band top its energy is below zero, so it would form until it had pushed the Fermi level back. No growth is in equilibrium with so unstable a crystal. Its own atoms' chemical potentials are on average 0.05 eV higher than those that are used, and one element's may be many times that, which would shift the formation energies, but not the levels.", "The remaining notes are on the crystal's structure and ground state.", "Learned potentials relaxed some other structures of this formula and put them higher, and DFT didn't calculate them, so one may still be lower."]}, "run_times": {"this_property": ["Our DFT code, r²SCAN single point (18 atoms, 98 k-points): 9 s on 4 vCPUs (Intel Xeon).", "Our DFT code, HSE06 single point (18 atoms, 128 k-points): 42 s on 16 vCPUs (AMD EPYC).", "Our DFT code, r²SCAN single point with band energies (18 atoms, 162 k-points, bands at 4 k-points): 12 s on 4 vCPUs (AMD EPYC).", "Our DFT code, r²SCAN DFPT Γ-point phonons, permittivity and Born charges with their ground state (18 atoms, 128 k-points, further k-points of its own for the field's response): 30 s on 16 vCPUs (AMD EPYC).", "pydefect, finite-size charge corrections, 19 runs: 2 to 7 s each on 4 vCPUs, summing to 65 s.", "Its runs, timed or not, include those on the perfect crystal, and any on an element, but not those behind its hull of competing phases."]}}